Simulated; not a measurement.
{"formula": "YAgSnTe3", "space_group": "P2_1/m", "property": "band gap", "method": {"name": "HSE06, without phonons or spin–orbit coupling, but for the values that name the coupling", "program": "dft", "known_error": "In our tests on 80 compounds of Cu or Ag, HSE06 missed the measured gap by 0.35 eV on average, and was usually too narrow."}, "notes": ["HSE06's band edges were sought on its k-mesh, at points where the ground state's bands lie at or near their edges, and where its own levels pointed to a narrower gap. So a place that symmetry doesn't fix is usually taken from those bands, and is only rough.", "The change that spin–orbit coupling makes to the gap is from HSE06 made self-consistent with it.", "Coordinates of k are in the reciprocal axes of the conventional cell."], "values": {"band_gap_eV": 1.28, "gap_type": "indirect", "valence_top_at": "near k = (0.26, 0.07, −0.44)", "conduction_bottom_at": "zone-boundary point k = (0, 0.5, 0)", "least_direct_gap_eV": 1.58, "least_direct_gap_at": "zone-boundary point k = (0, 0, 0.5)", "band_gap_with_spin_orbit_eV": 1.14, "least_direct_gap_with_spin_orbit_eV": 1.4}, "structure": {"cell": {"a": 8.715, "b": 4.3, "c": 9.898, "beta": 104.08}, "sites": [["Ag", "2e", 0.0811, 0.25, 0.0834], ["Y", "2e", 0.6785, 0.25, 0.6722], ["Sn", "2e", 0.1981, 0.25, 0.7571], ["Te", "2e", 0.0847, 0.25, 0.3668], ["Te", "2e", 0.578, 0.25, 0.3481], ["Te", "2e", 0.7332, 0.25, 0.9905]], "relaxed_in": "r²SCAN+rVV10", "starting_structure": "a calculated one from the Alexandria database"}, "ground_state": {"method": "r²SCAN+rVV10", "program": "dft", "energy_above_hull_meV_per_atom": 48, "band_gap_eV": 1.0, "band_gap_with_spin_orbit_eV": 0.88, "magnetic_order": "none"}, "run_times": {"this_property": ["HSE06 single point with band energies, 2 runs (12 atoms): 23 s (12 k-points, bands at 4 k-points) and 61 s (48 k-points, bands at 7 k-points) on 16 vCPUs.", "HSE06+SOC single point with band energies (12 atoms, 12 k-points, bands at 4 k-points): 1.8 min on 32 vCPUs (Intel Xeon).", "Together these used 81 vCPU-minutes."]}}